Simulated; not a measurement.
{"subject": "A step of wet etching: the Si–O bond of Si(OH)₃–OGa(OH)₂(H₂O), attacked in water by HF, with 3 further water molecules", "context": "The cluster is a free molecule that stands for one site of a silicate of Ga, with no lattice to hold it. A metal starts with at most four neighbours here, fewer than it has in many solids, and so may react far more easily than its film. Its levels include its uptake of water, which is taken to be fast, so they aren't like for like with a nonmetal's. It can take up only the case's own few waters, which it shares with any second metal, so it may still have too few. The etchant is met in dilute HF. Clusters and etchants are crossed systematically, so this needn't be a workable etch, and one step's rate isn't a film's etch rate.", "cluster_smiles": "[OH][Ga]([OH])(<-[OH2])[O:2][Si:1](O)(O)O", "etchant_smiles": "[FH:3]", "numbered_atoms": "1 is the centre, 2 leaves it, and 3 or an atom like it attacks. Protons on N, O, S and halogens are free to move, so the names are of the starting forms.", "total_charge": 0, "method": {"search": "A learned potential (OrbMol-v2), with a correction for the solvent that we fitted to DFT, searched at random for the complexes, intermediates and saddles, with protons passing directly or by way of the other molecules. It kept only paths on which the named etchant breaks the named bond, though a water may bind the centre too, and which leave the cluster's other bonds whole. So an attack by another of the molecules, on another bond or on a capping group may be faster. It also left out structures with a further bridge to a metal, which can be much lower. Most of that search ran on a quicker network that we taught to copy the potential, which then refined the lowest. A second search tried more of the waters on each metal, and other ways of sharing them and their protons, at the minima and saddles of the likelier paths, and a third did so again at those that then seemed to decide the barrier. DFT converged those that seemed clearly lower, and ωB97M-V chose among them. B3LYP-D4 binds each of a metal's ligands about 10 kJ/mol more weakly than ωB97M-V. That, and its liking for H₃O⁺, were then allowed for in choosing those forms, the paths and the side wells. All structures are closed shells, so no path by way of radicals, or of the solid's own electrons and holes, was searched.", "structures_and_vibrations": "B3LYP-D4 in PySCF, in a C-PCM continuum of water with SMD's radii (but at least 2 Å for metals), then converged the lowest candidates, followed each saddle downhill to both its ends by relaxations in short steps, and gave the vibrations, by differences of its forces. Its basis is def2-SVP on H to F, and def2-TZVP on heavier atoms without the main groups' f functions, with diffuse functions on N, chalcogens and halogens. Every structure, vibration and energy here is from DFT or beyond. ", "energies": "Final energies are single points by PySCF, in the def2-TZVPD basis with density fitting, in SMD's continuum of water at 25 °C, with SMD18's radii for Br and I and at least 2 Å for each metal. Elements past Kr have def2's scalar-relativistic core potentials, and there is no other relativity, no spin–orbit coupling and no counterpoise correction. The second continuum is C-PCM, with 1.2 times the van der Waals radii (1.32 Å for H, and at least 2.4 Å for metals) and no surface tensions. The values in a vacuum are on the same structures. There most ions with two or more negative charges don't bind their last electrons, which only the basis holds in. CCSD(T) is a composite estimate of its basis limit in a vacuum, with ωB97M-V's solvation energy added: Hartree–Fock in quadruple zeta, MP2's correlation extrapolated from triple and quadruple zeta (both by PySCF), and Psi4's DLPNO-CCSD(T) less its local MP2 in triple zeta, with its normal cut-offs, but for a tight one on pairs and looser ones on triples. The bases are jun-cc-pV(n+d)Z for H, B to F and Al to Cl, cc-pwCVnZ for the d block, and aug-cc-pwCVnZ less its highest diffuse shell for the heavier p block, with core potentials from Cu on. The d block's outer cores and the heavier p block's d shells are correlated, and other cores are frozen. On 14 small reactions of ours, the local approximation was 0.014 eV (0.6% of their mean size) from canonical CCSD(T) on average, and at most 0.04 eV (3%), and bound every complex a little too weakly.", "charges_and_bond_orders": "Charges, Wiberg's bond orders (both in intrinsic atomic orbitals) and frontier levels are ωB97M-V's in SMD. Atoms are numbered by their lines in that point's own structure, and angles are in degrees.", "free_energies": "A free energy adds to each method's energy the zero-point and thermal terms of a rigid rotor and harmonic oscillator, with Grimme's free-rotor entropy for soft modes, at 1 mol/L. Each state is the lowest arrangement that was found for it, with no symmetry number or entropy of conformers, so values are for one bond. Changes of conformer and of hydrogen bonds, the moves of protons away from an intermediate's centre or within the reactants' and products' complexes, and a metal's uptake of water are all taken to be fast.", "barriers_and_rates": "The barrier is the largest rise in free energy along the path, from the separate reactants, their complex, or any intermediate that is reached before that rise's top. B3LYP-D4, with estimated thermal terms, judges which minima off the path are so reached. But where such a minimum seemed deep enough to raise the barrier, and its way in lay within about 30 kJ/mol of that top, ωB97M-V at 25 °C settles it for all methods. Every method's barrier is along the path that is lowest by ωB97M-V, which needn't be its own lowest. Rates are Eyring's, with no tunnelling or recrossing. The continuum is that of pure water at 25 °C at every temperature, which is a rough stand-in for a hot or concentrated bath, and its own entropy is counted in the energy. Bringing molecules together costs a gas's entropy here, so a barrier from the separate reactants probably grows too fast with temperature, by roughly 15 kJ/mol in 100 K, and these rates give no reliable activation energy."}, "known_errors": "These calculations missed their check against measurements, in every method. On 31 measured rates of molecules in water, ωB97M-V's barriers are 13 kJ/mol (17%) off on average, which is over a hundredfold in rate. It orders 49 of 53 clearly different pairs of molecules' rates rightly, but its differences are about as far off as the measured ones are large. Against 19 etch rates of Si, Ge and their compounds, each taken as one site's barrier, it's 27 kJ/mol (30%) off, and orders only 16 of 21 clear pairs rightly, so it doesn't predict selectivities. Its 22 activation energies are 30 kJ/mol (51%) too low on average. No molecule tested an oxidation, fluoride's attack on Si, or any bond of Si or Ge but Si–O, and nothing tested HfO₂, ZrO₂, a low-k film or any III–V compound but AlN. For Si–O bonds, ωB97M-V's barriers are 13 kJ/mol (19%) too high on average for four methylsiloxanes with H₃O⁺ and OH⁻, but 30 (30%) too low against six etch rates of silica. In our own tests, three new searches in place of the one, with an earlier and less thorough way of following them up, moved 102 barriers by 4 kJ/mol (6%) on average, 13 of them by over 10, and by at most 26. Converging and vibrating the structures again in a triple-zeta basis on every atom moved 21 smaller cases' barriers by 1.2 kJ/mol (1.4%) on average, and by at most 4. The forces leave out the grid's response. Adding it, on a finer grid, moved 34 structures' free energies by 0.3 kJ/mol on average (0.4% of a typical barrier), and by at most 3.", "separate_reactants": {"about": "The zero of every level is the cluster alone at 1 mol/L, and the etchant together with its waters at 1 mol/L, each in the continuum. Its metal has taken up no more water there, so the other levels include any that it then binds.", "cluster": {"centre": "Si2", "centre's_charge": 1.95, "centre's_neighbours": [{"atoms": "Si2–O5", "group": "O(Ga), which leaves", "length_ang": 1.601, "bond_order": 0.82, "charge": -1.03, "hydrogen_bonds_accepted": 0}, {"atoms": "Si2–O1", "group": "OH", "length_ang": 1.638, "bond_order": 0.75, "charge": -0.91, "hydrogen_bonds_accepted": 0, "angle_from_the_leaving_atom": 114}, {"atoms": "Si2–O3", "group": "OH", "length_ang": 1.638, "bond_order": 0.75, "charge": -0.91, "hydrogen_bonds_accepted": 0, "angle_from_the_leaving_atom": 115}, {"atoms": "Si2–O4", "group": "OH", "length_ang": 1.662, "bond_order": 0.68, "charge": -0.89, "hydrogen_bonds_accepted": 1, "angle_from_the_leaving_atom": 105}], "highest_filled_eV": -11.0, "lowest_empty_eV": 0.36}, "etchant_with_its_waters": {"molecules": "HF + 3 H₂O", "highest_filled_eV": -11.694}}, "mechanism": "associative: the centre takes a new group, and the bond breaks afterwards", "lowest_path_found": [{"point": "the reactants' complex", "molecules": "GaSiH₁₂O₉⁺ + F⁻ + H₂O", "free_energy_at_25_C_kJ_per_mol": {"ωB97M-V": -13.0, "PBE0-D3(BJ)": -2.3, "r²SCAN-D4": -20.2, "LC-ωPBE-D3(BJ)": -3.9, "ωB97M-V in C-PCM": -14.8}, "energy_without_thermal_terms_by_ωB97M-V_kJ_per_mol": -83.4, "centre": "Si6", "centre's_charge": 1.92, "centre's_neighbours": [{"atoms": "Si6–O5", "group": "O(Ga), which leaves", "length_ang": 1.596, "bond_order": 0.84, "charge": -1.03, "hydrogen_bonds_accepted": 0}, {"atoms": "Si6–O7", "group": "OH", "length_ang": 1.648, "bond_order": 0.73, "charge": -0.92, "hydrogen_bonds_accepted": 0, "angle_from_the_leaving_atom": 114}, {"atoms": "Si6–O8", "group": "OH", "length_ang": 1.634, "bond_order": 0.77, "charge": -0.95, "hydrogen_bonds_accepted": 0, "angle_from_the_leaving_atom": 114}, {"atoms": "Si6–O9", "group": "OH", "length_ang": 1.663, "bond_order": 0.67, "charge": -0.89, "hydrogen_bonds_accepted": 1, "angle_from_the_leaving_atom": 106}]}, {"point": "saddle 1", "what": "Between the two ends of its descents, Si6–F10 forms.", "unstable_mode_per_cm": "155i", "that_mode_mostly_changes": ["Si6–F10"], "free_energy_at_25_C_kJ_per_mol": {"ωB97M-V": 26.2, "PBE0-D3(BJ)": 33.9, "r²SCAN-D4": 18.6, "LC-ωPBE-D3(BJ)": 34.7, "ωB97M-V in C-PCM": 25.7}, "energy_without_thermal_terms_by_ωB97M-V_kJ_per_mol": -59.5, "centre": "Si6", "centre's_charge": 1.89, "centre's_neighbours": [{"atoms": "Si6–O5", "group": "O(Ga), which leaves", "length_ang": 1.618, "bond_order": 0.78, "charge": -1.02, "hydrogen_bonds_accepted": 0}, {"atoms": "Si6–O7", "group": "OH", "length_ang": 1.68, "bond_order": 0.67, "charge": -0.89, "hydrogen_bonds_accepted": 1, "angle_from_the_leaving_atom": 119}, {"atoms": "Si6–O8", "group": "OH", "length_ang": 1.715, "bond_order": 0.59, "charge": -0.9, "hydrogen_bonds_accepted": 1, "angle_from_the_leaving_atom": 97}, {"atoms": "Si6–O9", "group": "OH", "length_ang": 1.662, "bond_order": 0.73, "charge": -0.92, "hydrogen_bonds_accepted": 0, "angle_from_the_leaving_atom": 119}, {"atoms": "Si6–F10", "group": "F", "length_ang": 2.097, "bond_order": 0.26, "charge": -0.67, "hydrogen_bonds_accepted": 1, "angle_from_the_leaving_atom": 88}]}, {"point": "intermediate 1", "what": "an adduct", "molecules": "GaSiH₁₀O₈F + 2 H₂O", "free_energy_at_25_C_kJ_per_mol": {"ωB97M-V": 22.3, "PBE0-D3(BJ)": 30.1, "r²SCAN-D4": 14.6, "LC-ωPBE-D3(BJ)": 30.8, "ωB97M-V in C-PCM": 22.6}, "energy_without_thermal_terms_by_ωB97M-V_kJ_per_mol": -64.1, "centre": "Si6", "centre's_charge": 1.89, "centre's_neighbours": [{"atoms": "Si6–O5", "group": "O(Ga), which leaves", "length_ang": 1.633, "bond_order": 0.75, "charge": -1.03, "hydrogen_bonds_accepted": 0}, {"atoms": "Si6–O7", "group": "OH", "length_ang": 1.696, "bond_order": 0.65, "charge": -0.89, "hydrogen_bonds_accepted": 1, "angle_from_the_leaving_atom": 119}, {"atoms": "Si6–O8", "group": "OH", "length_ang": 1.746, "bond_order": 0.56, "charge": -0.9, "hydrogen_bonds_accepted": 1, "angle_from_the_leaving_atom": 93}, {"atoms": "Si6–O9", "group": "OH", "length_ang": 1.676, "bond_order": 0.71, "charge": -0.92, "hydrogen_bonds_accepted": 0, "angle_from_the_leaving_atom": 121}, {"atoms": "Si6–F10", "group": "F", "length_ang": 1.884, "bond_order": 0.37, "charge": -0.64, "hydrogen_bonds_accepted": 1, "angle_from_the_leaving_atom": 90}]}, {"point": "saddle 2", "what": "Between the two ends of its descents, H22 moves from O11 to O5 and H26 moves from O13 to O11.", "unstable_mode_per_cm": "702i", "that_mode_mostly_changes": ["O11–H26", "O13–H26"], "free_energy_at_25_C_kJ_per_mol": {"ωB97M-V": 41.8, "PBE0-D3(BJ)": 37.5, "r²SCAN-D4": 23.8, "LC-ωPBE-D3(BJ)": 41.4, "ωB97M-V in C-PCM": 44.2}, "energy_without_thermal_terms_by_ωB97M-V_kJ_per_mol": -30.8, "centre": "Si6", "centre's_charge": 1.91, "centre's_neighbours": [{"atoms": "Si6–O5", "group": "O(Ga), which leaves", "length_ang": 1.739, "bond_order": 0.56, "charge": -0.99, "hydrogen_bonds_accepted": 1}, {"atoms": "Si6–O7", "group": "OH", "length_ang": 1.705, "bond_order": 0.64, "charge": -0.88, "hydrogen_bonds_accepted": 1, "angle_from_the_leaving_atom": 91}, {"atoms": "Si6–O8", "group": "OH", "length_ang": 1.684, "bond_order": 0.69, "charge": -0.93, "hydrogen_bonds_accepted": 0, "angle_from_the_leaving_atom": 93}, {"atoms": "Si6–O9", "group": "OH", "length_ang": 1.692, "bond_order": 0.66, "charge": -0.89, "hydrogen_bonds_accepted": 0, "angle_from_the_leaving_atom": 90}, {"atoms": "Si6–F10", "group": "F", "length_ang": 1.742, "bond_order": 0.47, "charge": -0.67, "hydrogen_bonds_accepted": 0, "angle_from_the_leaving_atom": 179}], "other_changing_bonds": [{"atoms": "O5–H22", "length_ang": 1.444, "bond_order": 0.23}, {"atoms": "O11–H22", "length_ang": 1.059, "bond_order": 0.6}, {"atoms": "O11–H26", "length_ang": 1.218, "bond_order": 0.41}, {"atoms": "O13–H26", "length_ang": 1.204, "bond_order": 0.43}]}, {"point": "intermediate 2", "what": "an adduct", "molecules": "GaSiH₈O₇F + 3 H₂O", "free_energy_at_25_C_kJ_per_mol": {"ωB97M-V": -0.7, "PBE0-D3(BJ)": 3.0, "r²SCAN-D4": -5.8, "LC-ωPBE-D3(BJ)": 3.6, "ωB97M-V in C-PCM": -4.5}, "energy_without_thermal_terms_by_ωB97M-V_kJ_per_mol": -78.1, "centre": "Si6", "centre's_charge": 1.93, "centre's_neighbours": [{"atoms": "Si6–O5", "group": "OH(Ga), which leaves", "length_ang": 1.807, "bond_order": 0.45, "charge": -0.84, "hydrogen_bonds_accepted": 0}, {"atoms": "Si6–O7", "group": "OH", "length_ang": 1.684, "bond_order": 0.67, "charge": -0.88, "hydrogen_bonds_accepted": 1, "angle_from_the_leaving_atom": 89}, {"atoms": "Si6–O8", "group": "OH", "length_ang": 1.669, "bond_order": 0.71, "charge": -0.92, "hydrogen_bonds_accepted": 0, "angle_from_the_leaving_atom": 89}, {"atoms": "Si6–O9", "group": "OH", "length_ang": 1.676, "bond_order": 0.68, "charge": -0.88, "hydrogen_bonds_accepted": 0, "angle_from_the_leaving_atom": 85}, {"atoms": "Si6–F10", "group": "F", "length_ang": 1.72, "bond_order": 0.5, "charge": -0.65, "hydrogen_bonds_accepted": 0, "angle_from_the_leaving_atom": 177}]}, {"point": "saddle 3", "what": "Between the two ends of its descents, Si6–O5 breaks.", "unstable_mode_per_cm": "144i", "that_mode_mostly_changes": ["O5–Si6"], "free_energy_at_25_C_kJ_per_mol": {"ωB97M-V": 16.6, "PBE0-D3(BJ)": 18.6, "r²SCAN-D4": 12.2, "LC-ωPBE-D3(BJ)": 24.2, "ωB97M-V in C-PCM": 9.7}, "energy_without_thermal_terms_by_ωB97M-V_kJ_per_mol": -54.2, "centre": "Si6", "centre's_charge": 1.96, "centre's_neighbours": [{"atoms": "Si6–O5", "group": "OH(Ga), which leaves", "length_ang": 2.31, "bond_order": 0.21, "charge": -0.87, "hydrogen_bonds_accepted": 0}, {"atoms": "Si6–O7", "group": "OH", "length_ang": 1.629, "bond_order": 0.78, "charge": -0.93, "hydrogen_bonds_accepted": 0, "angle_from_the_leaving_atom": 86}, {"atoms": "Si6–O8", "group": "OH", "length_ang": 1.643, "bond_order": 0.75, "charge": -0.92, "hydrogen_bonds_accepted": 0, "angle_from_the_leaving_atom": 80}, {"atoms": "Si6–O9", "group": "OH", "length_ang": 1.662, "bond_order": 0.68, "charge": -0.87, "hydrogen_bonds_accepted": 1, "angle_from_the_leaving_atom": 82}, {"atoms": "Si6–F10", "group": "F", "length_ang": 1.646, "bond_order": 0.56, "charge": -0.62, "hydrogen_bonds_accepted": 0, "angle_from_the_leaving_atom": 176}]}, {"point": "the products' complex", "molecules": "GaH₇O₅ + SiH₃O₃F + 2 H₂O", "free_energy_at_25_C_kJ_per_mol": {"ωB97M-V": -11.4, "PBE0-D3(BJ)": -11.3, "r²SCAN-D4": -23.5, "LC-ωPBE-D3(BJ)": -4.4, "ωB97M-V in C-PCM": -14.7}, "energy_without_thermal_terms_by_ωB97M-V_kJ_per_mol": -81.7, "centre": "Si6", "centre's_charge": 1.99, "centre's_neighbours": [{"atoms": "Si6–O5", "group": "OH(Ga), which leaves", "length_ang": 3.616, "bond_order": 0, "charge": -0.87, "hydrogen_bonds_accepted": 1}, {"atoms": "Si6–O7", "group": "OH", "length_ang": 1.63, "bond_order": 0.76, "charge": -0.91, "hydrogen_bonds_accepted": 0}, {"atoms": "Si6–O8", "group": "OH", "length_ang": 1.619, "bond_order": 0.78, "charge": -0.93, "hydrogen_bonds_accepted": 1}, {"atoms": "Si6–O9", "group": "OH", "length_ang": 1.615, "bond_order": 0.78, "charge": -0.93, "hydrogen_bonds_accepted": 1}, {"atoms": "Si6–F10", "group": "F", "length_ang": 1.615, "bond_order": 0.62, "charge": -0.59, "hydrogen_bonds_accepted": 0}]}], "barrier": {"at_25_C_kJ_per_mol": {"ωB97M-V": 54.7, "PBE0-D3(BJ)": 39.8, "r²SCAN-D4": 44.0, "LC-ωPBE-D3(BJ)": 45.3, "ωB97M-V in C-PCM": 59.0}, "range_over_the_methods_kJ_per_mol": 19.2, "that_range_as_percent_of_ωB97M-V's_barrier": 35, "by_ωB97M-V_it_runs": "from the reactants' complex to saddle 2", "its_parts_by_ωB97M-V_kJ_per_mol": {"energy_in_a_vacuum": 53.6, "the_continuum": -1.0, "zero_point_energy": -4.7, "thermal_enthalpy": -7.1, "minus_T_times_entropy": 14.0}, "the_same_rise_by_the_structures'_B3LYP-D4_kJ_per_mol": 53.6}, "rates": [{"celsius": 25, "barrier_by_ωB97M-V_kJ_per_mol": 54.7, "log10_of_the_rate_per_second_with_1_mol_per_L_of_etchant": {"ωB97M-V": 3.2, "PBE0-D3(BJ)": 5.8, "r²SCAN-D4": 5.1, "LC-ωPBE-D3(BJ)": 4.9, "ωB97M-V in C-PCM": 2.5}}, {"celsius": 80, "barrier_by_ωB97M-V_kJ_per_mol": 57.3, "log10_of_the_rate_per_second_with_1_mol_per_L_of_etchant": {"ωB97M-V": 4.4, "PBE0-D3(BJ)": 5.4, "r²SCAN-D4": 6.0, "LC-ωPBE-D3(BJ)": 4.8, "ωB97M-V in C-PCM": 3.8}}], "another_path": {"mechanism": "associative: the centre takes a new group, and the bond breaks afterwards", "points": ["the reactants' complex", {"point": "saddle 4", "what": "Between the two ends of its descents, Si6–F10 forms and H23 moves from F10 to O5.", "unstable_mode_per_cm": "190i", "that_mode_mostly_changes": ["Si6–F10"], "free_energy_at_25_C_kJ_per_mol": {"ωB97M-V": 46.0, "PBE0-D3(BJ)": 55.3, "r²SCAN-D4": 41.2, "LC-ωPBE-D3(BJ)": 54.1, "ωB97M-V in C-PCM": 52.0}, "energy_without_thermal_terms_by_ωB97M-V_kJ_per_mol": -31.5, "centre": "Si6", "centre's_charge": 1.92, "centre's_neighbours": [{"atoms": "Si6–O5", "group": "OH(Ga), which leaves", "length_ang": 1.698, "bond_order": 0.6, "charge": -0.81, "hydrogen_bonds_accepted": 0}, {"atoms": "Si6–O7", "group": "OH", "length_ang": 1.64, "bond_order": 0.76, "charge": -0.91, "hydrogen_bonds_accepted": 0, "angle_from_the_leaving_atom": 116}, {"atoms": "Si6–O8", "group": "OH", "length_ang": 1.646, "bond_order": 0.73, "charge": -0.96, "hydrogen_bonds_accepted": 0, "angle_from_the_leaving_atom": 99}, {"atoms": "Si6–O9", "group": "OH", "length_ang": 1.658, "bond_order": 0.7, "charge": -0.88, "hydrogen_bonds_accepted": 1, "angle_from_the_leaving_atom": 116}, {"atoms": "Si6–F10", "group": "F", "length_ang": 2.249, "bond_order": 0.2, "charge": -0.71, "hydrogen_bonds_accepted": 1, "angle_from_the_leaving_atom": 77}]}, "intermediate 2", "saddle 3", "the products' complex"], "barrier_at_25_C_kJ_per_mol": {"ωB97M-V": 58.9, "PBE0-D3(BJ)": 57.6, "r²SCAN-D4": 61.4, "LC-ωPBE-D3(BJ)": 58.0, "ωB97M-V in C-PCM": 66.8}}, "net_reaction": {"about": "That bond's reaction with the neutral reagent, between separate molecules in the continuum with no explicit water, each at 1 mol/L but for water, which is pure. Against eight measured equilibria, ωB97M-V's net reactions are 28 kJ/mol (109%) too favourable for the four in which HF replaces a borate's OH, and 6 (47%) off on average for the rest. Against the NBS tables (Wagman et al., J. Phys. Chem. Ref. Data 11, Suppl. 2, 1982), ωB97M-V in SMD hydrates a lone HF 14 kJ/mol (43%) too weakly, and a water 4 kJ/mol (16%) too strongly, which by itself makes the side with HF too high.", "smiles": "F + O[Si](O)(O)[O][Ga]([OH])([OH])<-[OH2] >> O[Si](O)(O)F + [OH][Ga]([OH])([OH])<-[OH2]", "free_energy_at_25_C_kJ_per_mol": {"ωB97M-V": -23.9, "PBE0-D3(BJ)": -20.4, "r²SCAN-D4": -24.4, "LC-ωPBE-D3(BJ)": -20.9, "CCSD(T)": -24.7, "ωB97M-V in C-PCM": -15.3}, "energy_without_thermal_terms_by_ωB97M-V_kJ_per_mol": -3.7}, "starts_in_the_search": 10392, "series": ["Si(OH)₃ bound to a metal through O, in which what changes is the group that leaves", "Si(OH)₃–OGa(OH)₂(H₂O) with each etchant"], "structures_ang": {"the separate cluster": ["O 2.175 2.097 0.348", "Si 1.292 0.785 0.771", "O 1.664 0.654 2.360", "O 1.770 -0.565 -0.073", "O -0.274 0.920 0.463", "Ga -1.566 0.011 -0.479", "O -2.852 -0.854 0.489", "O -2.176 1.030 -1.864", "O -0.407 -1.412 -1.295", "H 2.099 2.431 -0.558", "H 1.258 -0.062 2.871", "H 2.695 -0.855 -0.067", "H -2.488 -1.242 1.300", "H -3.017 0.698 -2.213", "H 0.519 -1.312 -0.933", "H -0.692 -2.325 -1.120"], "the reactants' complex": ["O 0.973 -2.330 -0.434", "Ga 0.263 -0.473 -1.156", "O -0.518 1.284 -1.867", "O 1.207 -0.675 -2.760", "O -0.824 -0.307 0.367", "Si -0.778 -0.622 1.931", "O -2.237 -1.058 2.562", "O -0.211 0.618 2.832", "O 0.169 -1.980 2.090", "F 1.273 2.201 1.456", "O -1.371 -1.560 -1.996", "O 1.842 0.463 -0.237", "O -0.553 3.200 -0.083", "H 0.828 -2.379 0.546", "H -0.040 1.624 -2.640", "H 1.462 -1.596 -2.910", "H 1.926 -2.449 -0.576", "H -2.883 -0.356 2.728", "H 0.388 1.264 2.356", "H 0.494 -2.256 2.960", "H 1.641 1.202 0.442", "H -2.219 -1.344 -1.575", "H -0.556 2.036 -1.191", "H -1.393 3.213 0.400", "H 2.486 0.816 -0.870", "H -1.498 -1.412 -2.948", "H 0.128 2.876 0.573"], "saddle 1": ["O 1.455 -2.225 -2.308", "Ga 0.835 -0.923 -1.173", "O 1.094 0.954 -1.725", "O -1.015 -0.814 -2.107", "O 0.007 -1.138 0.440", "Si -0.142 -0.353 1.846", "O 0.184 1.294 1.894", "O -1.848 -0.183 1.808", "O -0.077 -1.209 3.270", "F 1.945 -0.454 2.025", "O -2.659 0.603 -0.605", "O 2.711 -0.778 -0.309", "O -0.584 2.451 -0.499", "H 0.759 -2.538 -2.904", "H 1.984 1.287 -1.520", "H -1.001 -0.440 -3.003", "H -1.693 -0.284 -1.585", "H 1.131 1.469 2.005", "H -2.237 0.291 2.557", "H 0.834 -1.397 3.537", "H 3.240 -1.585 -0.420", "H -3.619 0.582 -0.728", "H -2.475 0.295 0.329", "H 0.424 1.603 -1.282", "H 2.519 -0.676 0.688", "H -1.438 1.989 -0.648", "H -0.336 2.178 0.417"], "intermediate 1": ["O 1.462 -2.211 -2.329", "Ga 0.816 -0.926 -1.190", "O 1.089 0.951 -1.733", "O -1.028 -0.819 -2.120", "O 0.010 -1.137 0.428", "Si -0.061 -0.351 1.857", "O 0.179 1.327 1.899", "O -1.796 -0.167 1.787", "O -0.134 -1.206 3.296", "F 1.812 -0.470 2.030", "O -2.637 0.582 -0.588", "O 2.725 -0.781 -0.329", "O -0.581 2.441 -0.496", "H 0.778 -2.513 -2.945", "H 1.982 1.277 -1.531", "H -1.018 -0.435 -3.012", "H -1.702 -0.294 -1.586", "H 1.109 1.567 2.023", "H -2.180 0.317 2.532", "H 0.741 -1.434 3.642", "H 3.255 -1.586 -0.448", "H -3.601 0.545 -0.677", "H -2.411 0.282 0.347", "H 0.424 1.601 -1.281", "H 2.537 -0.698 0.651", "H -1.434 1.976 -0.647", "H -0.334 2.164 0.422"], "saddle 2": ["O -1.786 -1.896 2.215", "Ga -1.245 -0.592 1.049", "O -0.235 0.756 2.122", "O -2.681 0.463 0.510", "O -0.256 -0.955 -0.446", "Si 1.396 -1.489 -0.348", "O 1.949 0.055 -0.810", "O 1.191 -2.654 -1.547", "O 1.173 -1.844 1.291", "F 3.054 -2.008 -0.220", "O -0.984 0.344 -2.452", "O 0.785 2.218 0.223", "O -1.601 2.215 -1.060", "H -1.044 -2.493 2.393", "H 1.284 1.470 -0.217", "H -3.249 0.725 1.250", "H -2.121 1.656 -0.386", "H 2.914 0.110 -0.874", "H 0.276 -2.689 -1.858", "H 1.968 -2.148 1.750", "H 1.417 2.937 0.369", "H -0.646 -0.255 -1.647", "H -0.212 0.536 -3.009", "H 0.481 0.357 2.645", "H 0.204 1.421 1.498", "H -1.292 1.351 -1.840", "H -0.742 2.409 -0.600"], "intermediate 2": ["O -2.034 -1.321 2.338", "Ga -1.360 -0.191 1.079", "O -0.455 1.346 1.868", "O -2.640 0.724 0.118", "O -0.104 -0.922 -0.126", "Si 1.555 -1.448 0.360", "O 2.180 -0.055 -0.349", "O 1.379 -2.805 -0.596", "O 0.962 -1.391 1.927", "F 3.113 -1.936 0.901", "O -0.405 -0.270 -2.661", "O 0.869 2.322 -0.054", "O -1.311 2.122 -1.735", "H -1.311 -1.856 2.701", "H 0.158 2.358 -0.738", "H -3.303 0.137 -0.274", "H -1.916 1.682 -1.073", "H 3.144 0.017 -0.291", "H 2.163 -3.372 -0.611", "H 1.606 -1.572 2.625", "H 1.389 1.505 -0.260", "H -0.243 -0.715 -1.099", "H -1.110 -0.762 -3.108", "H 0.144 1.110 2.596", "H 0.119 1.827 1.141", "H -0.768 0.639 -2.521", "H -1.821 2.828 -2.158"], "saddle 3": ["O -2.001 -1.442 2.315", "Ga -1.361 -0.352 0.992", "O -0.130 0.932 1.810", "O -2.530 0.752 0.085", "O -0.219 -1.361 -0.070", "Si 1.986 -1.855 0.411", "O 2.344 -0.940 -0.889", "O 1.395 -3.377 0.229", "O 1.614 -1.049 1.817", "F 3.524 -2.296 0.798", "O 0.303 -0.125 -2.497", "O 0.528 2.862 0.203", "O -1.142 2.042 -1.772", "H -2.645 -0.989 2.878", "H 0.125 1.715 1.210", "H -3.336 0.288 -0.188", "H -1.780 1.589 -1.148", "H 1.639 -0.592 -1.481", "H 0.446 -3.381 0.029", "H 2.285 -1.110 2.515", "H 0.290 3.741 0.537", "H -0.251 -1.051 -0.999", "H 0.176 -0.421 -3.410", "H 0.691 0.386 1.936", "H -0.062 2.705 -0.578", "H -0.219 0.709 -2.386", "H -1.669 2.618 -2.346"], "the products' complex": ["O -0.876 -0.242 1.443", "Ga -1.704 -0.512 -0.220", "O -2.374 1.493 -0.108", "O -3.435 -1.125 -0.439", "O -0.578 -0.148 -1.682", "Si 2.389 0.668 0.218", "O 3.548 -0.194 0.973", "O 1.204 1.211 1.180", "O 1.875 -0.266 -0.995", "F 3.080 2.006 -0.365", "O -1.113 -2.519 -0.216", "O -0.416 3.236 0.277", "O 1.485 -2.949 -0.482", "H -0.645 -1.083 1.864", "H -2.873 1.779 -0.889", "H -0.607 3.887 0.970", "H 1.910 -3.198 0.353", "H 3.992 0.176 1.751", "H 0.385 0.604 1.337", "H 0.895 -0.183 -1.308", "H 0.258 2.629 0.664", "H -4.072 -0.397 -0.441", "H -0.131 -2.707 -0.306", "H -1.657 2.183 0.032", "H -0.764 0.727 -2.054", "H -1.557 -3.049 -0.897", "H 1.783 -2.027 -0.660"], "saddle 4": ["O -0.068 -2.517 1.675", "Ga 0.344 -0.751 1.430", "O 2.010 0.036 1.395", "O -1.177 0.404 1.083", "O 0.533 -1.125 -0.624", "Si 1.079 -0.127 -1.886", "O 1.653 -0.885 -3.222", "O 2.471 0.426 -1.202", "O 0.238 1.285 -2.103", "F -0.858 -0.945 -2.684", "O 0.078 -0.178 3.458", "O -2.661 -0.430 -0.890", "O -0.336 2.716 0.185", "H -0.311 -2.698 2.595", "H 2.141 0.678 2.107", "H -0.881 1.336 0.827", "H -1.773 0.085 0.322", "H 0.941 -1.250 -3.771", "H 2.459 0.399 -0.210", "H -0.624 1.141 -2.526", "H -3.271 0.254 -1.203", "H 0.662 -0.634 4.089", "H -0.219 -1.663 -0.932", "H -2.039 -0.612 -1.651", "H -0.825 -0.301 3.796", "H 0.476 3.018 0.620", "H -0.044 2.338 -0.678"]}, "run_times": ["search by a learned potential (OrbMol-v2) plus a model of solvation (27 atoms): 626 s on 32 vCPUs (Intel Xeon).", "convergence of saddles, with the descents to their ends, by B3LYP-D4 in C-PCM water, in PySCF, 5 runs (27 atoms): 526 to 979 s each on 16 vCPUs (AMD EPYC).", "relaxation of the lowest candidates by B3LYP-D4 in C-PCM water, in PySCF, 6 runs (27 atoms): 131 to 439 s each on 16 vCPUs (AMD EPYC).", "search by a learned potential (OrbMol-v2) plus a model of solvation, 5 runs (11 to 27 atoms): 125 to 1,461 s each on 16 vCPUs (AMD EPYC).", "vibrations by B3LYP-D4 in C-PCM water, in PySCF, 11 runs (27 atoms): 538 to 974 s each on 32 vCPUs (AMD EPYC, Intel Xeon).", "def2-TZVPD single points in PySCF, in four functionals in SMD water, and in ωB97M-V also in C-PCM and a vacuum, 11 runs (27 atoms): 636 to 1,029 s each on 8 vCPUs (AMD EPYC, Intel Xeon).", "relaxation of the lowest candidates by B3LYP-D4 in C-PCM water, in PySCF (16 atoms): 218 s on 8 vCPUs (AMD EPYC).", "vibrations by B3LYP-D4 in C-PCM water, in PySCF (16 atoms): 233 s on 16 vCPUs (AMD EPYC).", "relaxation of the lowest candidates by B3LYP-D4 in C-PCM water, in PySCF, 8 runs (2 to 11 atoms): 12 to 134 s each on 4 vCPUs (AMD EPYC, Intel Xeon).", "vibrations by B3LYP-D4 in C-PCM water, in PySCF, 5 runs (2 to 11 atoms): 7 to 166 s each on 4 vCPUs (AMD EPYC, Intel Xeon).", "def2-TZVPD single points in PySCF, in four functionals in SMD water, and in ωB97M-V also in C-PCM and a vacuum, 6 runs (2 to 16 atoms): 11 to 348 s each on 4 vCPUs (AMD EPYC, Intel Xeon).", "search by a learned potential (OrbMol-v2) plus a model of solvation, 3 runs (2 to 10 atoms): 11 to 220 s each on 4 vCPUs (AMD EPYC)."]}